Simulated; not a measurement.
{"material": "amorphous SiO₂/largely crystalline HfO₂ with an oxide layer of 75% Ac and 25% Lu", "family": "dipole layers between amorphous silica and largely crystalline hafnia", "design": {"dopant": "Ac", "codopant": "Lu", "share": 25}, "added_cations_1e14_per_cm2": {"Ac": 5.44, "Lu": 1.81}, "method": "Learned potentials made this structure. NEP89 quenched the two films, and PET-MAD relaxed them, and then, with every mass set to 25 u, melted the middle of the stack at 5000 K, held it at 3200 K for 4.5 ps, cooled it to 1400 K in 9 ps and then to 100 K, and relaxed it. r²SCAN at 500 eV (PAW, Γ point, dipole correction) then relaxed it for up to 12 steps, towards 0.12 eV/Å. Atoms tagged 0 stayed where the potentials put them, and those tagged 2 moved as one body. The undoped stacks' and crystalline oxides' values were calculated beforehand in the DFT code, with the same PAW files. A threshold shift is the vacuum step of a blank, which is the same stack with a layer of HfO₂, less this stack's.", "check_against_measurements": "This method missed its check: for six elements, differences between mean shifts were 0.32 V off, where 0.25 was allowed and predicting no change gives 0.44. That supports a large change's direction, and not its size. The other quantities are unchecked. No measured shift was compared for Ac. No measured shift was compared for Lu.", "limits": "There is no silicon channel, gate metal or fixed charge, and the layer was put at the interface by hand. The potentials have no explicit long-range electrostatics. PET-MAD's energies favour large dipoles more than r²SCAN's do, so it probably exaggerates differences between layers. The slab's free faces can set its gap. The melt's height is fixed by an assumed volume for each oxide, which the added thickness mostly repeats.", "note": "This is one small glass. Its step scatters from glass to glass by 0.6 to 1.2 V, depending on the layer, so only the mean of many is a prediction. A state's shares are as the DFT code divides it among the atoms, and another division would give other shares.", "zero_of_the_shifts": "The blank only adds HfO₂ to HfO₂, which should shift nothing, yet its vacuum step lies 0.26 ± 0.05 V from that of the stack with no layer, for an unknown cause. So the zero of these shifts is unsure by about that much, and those from the blank were mostly more negative than the measured ones.", "threshold_shift_of_all_cells_V": {"mean": -0.499, "standard_error": 0.071, "cells": 128, "mean_from_the_stack_with_no_layer": -0.234}, "r2SCAN": {"vacuum_step_hafnia_less_silica_eV": 0.327, "slab_gap_eV": 3.816, "highest_filled_state_shares": {"O": 0.95, "Si": 0.0, "Hf": 0.04, "Lu": 0.0, "Ac": 0.0}, "lowest_empty_state_shares": {"O": 0.7, "Si": 0.16, "Hf": 0.04, "Lu": 0.01, "Ac": 0.1}, "threshold_shift_V": -1.82, "largest_force_left_eV_per_angstrom": 0.479, "dopants": {"Ac": {"effective_coordination_number": 5.53, "oxygen_bond_angstrom": 2.515, "share_of_its_oxygens_on_Si": 0.28, "share_of_its_oxygens_on_Hf": 0.79}, "Lu": {"effective_coordination_number": 5.92, "oxygen_bond_angstrom": 2.22, "share_of_its_oxygens_on_Si": 0.08, "share_of_its_oxygens_on_Hf": 1.0}}, "Si_O_Si_bridges": 43, "oxygens_on_one_Si": 10, "O_O_bonds": 0}, "HSE06_on_that_structure": {"vacuum_step_hafnia_less_silica_eV": 0.271, "slab_gap_eV": 4.77}, "structure_from_the_learned_potentials": {"cell_angstrom": [10.5, 10.5, 30.0], "elements": "O Si Si O O Si Si O O Si O O Si O O O O O Si O O O O O O O O O Si O O Si O O O Si Si O O O Si O O O Si O O Si O O Si Si Si O Si O O O O Si O O Si Si Si O Si Si O O O O Hf Hf O Hf Hf O O O Hf Hf O O O O O O O O O O Hf O O O Hf Hf Hf O O O O O O Hf O Hf O O O O O O O O O Hf Hf Hf O O O Hf O O O Hf O O Hf Hf Hf O O Hf O O Hf O O Hf O Hf O Lu O O Ac O O O Ac Ac Lu O Ac Ac O Ac O O O O", "tags": "10001011111010010011000010101010111011110000100001011100011010100010011012111211221212221212222112122111222112121122222121111112121121222211112211111111111111111111", "positions_angstrom": [[1.004, 8.473, 10.219], [2.773, 7.508, 6.37], [5.548, 6.995, 7.174], [3.584, 1.217, 8.115], [0.549, 0.707, 12.708], [3.217, 6.475, 8.881], [0.012, 4.982, 10.826], [1.738, 2.06, 14.465], [4.004, 10.44, 10.472], [4.35, 10.174, 12.041], [8.324, 2.533, 9.495], [2.497, 7.604, 7.97], [1.773, 0.555, 13.825], [8.548, 8.969, 6.212], [0.393, 4.509, 6.949], [10.334, 2.744, 16.735], [6.854, 7.806, 7.686], [10.115, 5.268, 9.312], [3.895, 1.346, 9.69], [4.644, 8.663, 12.296], [9.142, 8.653, 8.783], [6.147, 5.694, 6.413], [2.276, 0.732, 5.983], [8.913, 0.657, 7.75], [1.342, 4.13, 11.014], [10.33, 0.14, 5.605], [1.413, 9.985, 14.97], [8.212, 4.478, 7.656], [9.942, 10.188, 12.016], [4.796, 1.503, 5.833], [7.484, 2.389, 11.985], [2.027, 4.667, 6.903], [2.808, 6.724, 10.438], [10.07, 10.424, 10.393], [5.254, 2.196, 10.078], [0.05, 9.358, 9.203], [5.416, 3.802, 9.829], [3.23, 0.298, 13.088], [5.752, 0.502, 12.44], [8.473, 4.178, 15.981], [6.69, 4.342, 7.113], [7.545, 0.778, 5.489], [4.416, 7.71, 6.218], [2.776, 3.269, 6.493], [7.162, 0.802, 11.694], [5.593, 3.934, 8.256], [2.401, 5.958, 5.935], [9.656, 5.201, 7.764], [9.346, 6.672, 7.154], [9.964, 8.822, 12.847], [8.824, 0.057, 6.217], [2.856, 3.63, 11.143], [9.404, 3.964, 17.318], [0.27, 6.372, 11.562], [1.202, 10.078, 6.31], [2.55, 5.073, 8.391], [4.798, 6.534, 8.535], [9.272, 4.14, 11.504], [2.733, 2.168, 10.46], [6.364, 1.635, 6.246], [6.747, 4.398, 10.551], [6.475, 1.238, 7.828], [7.989, 3.398, 10.826], [3.366, 1.736, 6.6], [7.773, 1.135, 8.812], [0.888, 9.844, 7.901], [1.559, 7.37, 11.279], [8.456, 7.984, 7.478], [6.737, 3.186, 6.001], [2.064, 7.549, 12.822], [7.26, 0.32, 10.139], [1.851, 8.677, 5.717], [2.493, 9.607, 16.73], [4.66, 2.186, 24.085], [6.869, 1.63, 17.01], [8.258, 9.179, 20.47], [1.449, 8.671, 20.176], [2.908, 1.038, 24.509], [3.484, 0.721, 16.682], [8.419, 7.489, 19.497], [2.906, 10.103, 22.982], [6.412, 10.102, 22.98], [6.353, 9.872, 20.825], [4.659, 3.439, 22.503], [6.364, 5.158, 20.781], [6.411, 8.729, 24.45], [9.909, 8.728, 24.461], [8.17, 8.691, 22.499], [5.555, 2.769, 19.183], [2.907, 6.29, 24.51], [9.135, 0.396, 15.18], [4.659, 0.714, 22.694], [9.907, 4.848, 22.986], [8.159, 5.967, 22.69], [6.41, 1.037, 24.508], [0.796, 9.42, 18.155], [6.926, 7.76, 17.66], [4.659, 7.436, 24.082], [4.507, 9.101, 20.103], [1.151, 8.69, 22.499], [8.161, 3.441, 22.501], [1.47, 3.067, 19.236], [3.986, 8.712, 15.607], [10.153, 9.618, 20.795], [1.158, 0.718, 22.693], [2.906, 4.85, 22.988], [4.658, 5.964, 22.695], [2.956, 3.742, 14.559], [5.726, 6.762, 16.401], [6.41, 3.478, 24.456], [8.427, 0.175, 12.467], [8.161, 0.717, 22.69], [3.261, 8.652, 18.401], [4.05, 5.277, 18.46], [1.158, 3.439, 22.506], [2.905, 8.73, 24.45], [6.409, 6.289, 24.509], [8.161, 2.184, 24.084], [6.409, 4.851, 22.985], [6.355, 0.961, 18.827], [4.66, 8.689, 22.499], [2.778, 10.092, 20.859], [2.878, 4.795, 20.843], [1.302, 6.658, 14.505], [5.577, 7.484, 19.327], [0.964, 4.693, 14.388], [1.726, 7.405, 16.38], [8.161, 7.436, 24.081], [3.238, 7.503, 20.661], [9.905, 3.476, 24.46], [8.106, 5.309, 19.831], [8.911, 8.963, 14.675], [1.156, 7.437, 24.083], [8.676, 8.606, 16.879], [9.906, 6.285, 24.511], [9.909, 10.098, 22.984], [9.909, 1.033, 24.511], [1.156, 5.965, 22.695], [4.492, 5.966, 20.278], [7.479, 5.801, 18.027], [4.499, 0.424, 19.282], [1.059, 4.859, 19.788], [2.909, 3.479, 24.461], [1.158, 2.184, 24.088], [3.347, 3.689, 12.668], [3.704, 6.882, 17.134], [4.611, 3.083, 15.348], [8.503, 3.576, 18.646], [9.635, 0.616, 17.528], [10.369, 5.175, 17.876], [4.062, 4.454, 10.39], [9.997, 7.243, 15.113], [9.774, 2.832, 14.366], [3.404, 2.249, 20.284], [10.371, 7.347, 17.465], [6.986, 8.729, 14.506], [5.102, 7.254, 14.022], [6.046, 3.999, 17.13], [0.965, 6.922, 19.353], [5.451, 0.387, 15.496], [6.19, 9.636, 17.72], [8.221, 0.372, 19.371], [9.863, 4.958, 20.795], [3.286, 5.746, 15.066]]}, "structure_after_r2SCAN": {"cell_angstrom": [10.5, 10.5, 30.0], "elements": "O Si Si O O Si Si O O Si O O Si O O O O O Si O O O O O O O O O Si O O Si O O O Si Si O O O Si O O O Si O O Si O O Si Si Si O Si O O O O Si O O Si Si Si O Si Si O O O O Hf Hf O Hf Hf O O O Hf Hf O O O O O O O O O O Hf O O O Hf Hf Hf O O O O O O Hf O Hf O O O O O O O O O Hf Hf Hf O O O Hf O O O Hf O O Hf Hf Hf O O Hf O O Hf O O Hf O Hf O Lu O O Ac O O O Ac Ac Lu O Ac Ac O Ac O O O O", "tags": "10001011111010010011000010101010111011110000100001011100011010100010011012111211221212221212222112122111222112121122222121111112121121222211112211111111111111111111", "positions_angstrom": [[0.981, 8.44, 10.182], [2.773, 7.508, 6.37], [5.548, 6.995, 7.174], [3.584, 1.217, 8.115], [0.817, 0.497, 12.537], [3.217, 6.475, 8.881], [0.015, 4.935, 10.823], [1.96, 1.792, 14.323], [4.151, 10.363, 10.382], [4.55, 9.951, 11.917], [8.282, 2.55, 9.479], [2.497, 7.604, 7.97], [1.992, 0.294, 13.694], [8.548, 8.969, 6.212], [0.393, 4.509, 6.949], [10.773, 2.756, 16.409], [6.854, 7.806, 7.686], [10.115, 5.268, 9.312], [3.934, 1.29, 9.687], [4.891, 8.427, 12.008], [9.142, 8.653, 8.783], [6.147, 5.694, 6.413], [2.276, 0.732, 5.983], [8.913, 0.657, 7.75], [1.314, 4.019, 10.982], [10.33, 0.14, 5.605], [1.598, 9.626, 14.716], [8.212, 4.478, 7.656], [10.043, 10.177, 11.94], [4.796, 1.503, 5.833], [7.315, 2.434, 11.921], [2.027, 4.667, 6.903], [2.786, 6.701, 10.404], [10.109, 10.47, 10.311], [5.261, 2.19, 10.06], [0.05, 9.358, 9.203], [5.384, 3.798, 9.829], [3.461, 0.043, 12.989], [5.93, 0.298, 12.392], [8.714, 3.981, 15.708], [6.69, 4.342, 7.113], [7.545, 0.778, 5.489], [4.416, 7.71, 6.218], [2.776, 3.269, 6.493], [7.271, 0.816, 11.673], [5.593, 3.934, 8.256], [2.401, 5.958, 5.935], [9.656, 5.201, 7.764], [9.346, 6.672, 7.154], [9.837, 8.8, 12.681], [8.824, 0.057, 6.217], [2.839, 3.529, 11.1], [9.706, 3.84, 17.0], [0.306, 6.318, 11.546], [1.202, 10.078, 6.31], [2.55, 5.073, 8.391], [4.798, 6.534, 8.535], [9.232, 4.137, 11.47], [2.725, 2.078, 10.398], [6.364, 1.635, 6.246], [6.711, 4.451, 10.523], [6.475, 1.238, 7.828], [7.936, 3.422, 10.812], [3.366, 1.736, 6.6], [7.773, 1.135, 8.812], [0.888, 9.844, 7.901], [1.555, 7.356, 11.252], [8.456, 7.984, 7.478], [6.737, 3.186, 6.001], [2.122, 7.576, 12.729], [7.334, 0.285, 10.126], [1.851, 8.677, 5.717], [2.712, 9.232, 16.432], [5.178, 1.921, 23.716], [7.003, 1.393, 16.693], [8.784, 8.956, 20.055], [1.991, 8.377, 19.893], [3.427, 0.773, 24.14], [3.441, 0.469, 16.468], [9.042, 7.179, 19.26], [3.424, 9.839, 22.613], [6.93, 9.837, 22.611], [6.883, 9.657, 20.457], [5.177, 3.174, 22.134], [6.874, 4.931, 20.468], [6.93, 8.464, 24.081], [10.428, 8.463, 24.092], [8.688, 8.426, 22.129], [6.093, 2.565, 19.034], [3.425, 6.025, 24.141], [9.627, 0.276, 15.264], [5.178, 0.45, 22.325], [10.425, 4.583, 22.617], [8.677, 5.702, 22.321], [6.928, 0.772, 24.139], [1.196, 9.114, 17.955], [7.251, 7.45, 17.315], [5.177, 7.172, 23.713], [5.064, 8.89, 19.554], [1.669, 8.426, 22.129], [8.68, 3.176, 22.132], [1.855, 2.738, 18.886], [4.282, 8.451, 15.34], [10.66, 9.44, 20.458], [1.676, 0.453, 22.324], [3.424, 4.585, 22.619], [5.176, 5.699, 22.326], [3.102, 3.527, 14.463], [6.044, 6.418, 16.088], [6.929, 3.214, 24.087], [8.684, 0.511, 12.396], [8.679, 0.453, 22.321], [3.694, 8.357, 18.06], [4.423, 5.009, 18.17], [1.676, 3.174, 22.137], [3.423, 8.465, 24.081], [6.927, 6.024, 24.14], [8.679, 1.92, 23.714], [6.927, 4.586, 22.616], [6.882, 0.784, 18.546], [5.178, 8.424, 22.129], [3.315, 9.834, 20.48], [3.336, 4.524, 20.5], [1.531, 6.451, 14.335], [6.088, 7.134, 19.043], [1.182, 4.504, 14.172], [2.003, 7.085, 16.201], [8.679, 7.172, 23.712], [3.788, 7.268, 20.32], [10.423, 3.212, 24.091], [8.612, 5.081, 19.539], [9.217, 8.915, 14.742], [1.674, 7.173, 23.714], [8.959, 8.325, 16.736], [10.424, 6.02, 24.141], [10.427, 9.834, 22.614], [10.427, 0.769, 24.142], [1.675, 5.7, 22.325], [4.976, 5.707, 19.981], [7.923, 5.562, 17.749], [4.971, 0.289, 18.898], [1.54, 4.599, 19.442], [3.427, 3.214, 24.092], [1.676, 1.919, 23.719], [3.445, 3.476, 12.558], [4.005, 6.557, 16.812], [4.776, 2.835, 15.169], [8.935, 3.268, 18.34], [10.724, 0.891, 17.847], [10.66, 5.007, 17.661], [4.005, 4.422, 10.338], [10.282, 7.122, 14.923], [9.973, 2.485, 14.18], [3.93, 1.99, 20.08], [10.658, 7.154, 17.338], [7.261, 8.701, 14.499], [5.546, 7.072, 13.785], [6.385, 3.773, 16.884], [1.507, 6.618, 19.086], [5.527, 0.231, 15.295], [6.49, 9.272, 17.75], [8.78, 0.134, 18.932], [10.38, 4.639, 20.465], [3.568, 5.546, 14.77]]}, "run_times": ["melt and quench of 2 cells with the learned potential PET-MAD, 64 runs (164 atoms): 3,224 to 7,169 s each on 4 vCPUs (AMD EPYC, Intel Xeon).", "r²SCAN relaxation, 128 runs (164 atoms): 343 to 2,541 s each on 16 vCPUs (AMD EPYC, Intel Xeon).", "HSE06 single point, 4 runs (164 atoms): 760 to 2,092 s each on 16 vCPUs (AMD EPYC, Intel Xeon)."]}